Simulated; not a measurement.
{"series": "Films of CaNi2P2 (space group I4/mmm) with diffuse faces", "what_changes": "the face and the current's direction", "about": "These values are gathered from the members' own records, and the series may have further members that aren't given here. A pair of members is compared in the methods that have both. The methods disagree on it if two put it in opposite orders, each by more than any stated margin, and it's otherwise too close to tell if one is within that margin. Signs are counted likewise. A percentage is null where the mean size is within the margin. Agreement between methods doesn't show that they're right.", "quantities": [{"quantity": "the resistivity at 10 nm and 295 K, in µΩ cm", "methods_and_checks": ["Plane-wave PAW DFT, on perfect crystals, each at its functional's own 0 K lattice. Each film or square line is a flawless single crystal at 295 K, with the bulk's bands, and with walls that are assumed to scatter every electron diffusely. Grain boundaries, liners, surface states and confinement are left out, so the narrowest widths only show that model's limit. It's solved in the relaxation-time approximation, in which each state takes the transport time of the nearest patch of the Fermi surface in the bulk's full Boltzmann solution for scattering by phonons. A mean is over 192 evenly spread orientations, as for long grains in series. This model passed its lab check on elemental metals' films. With diffuse faces the main method differed from 16 measured rises in resistivity of thin single-crystal films, of 6 elemental metals and nearly all from one laboratory, by 39% on average (12 too low), where our limit for passing is 50%, and gave about half of the one magnet's. It differed from 12 less certain values by a factor of 1.5 on average. An earlier study of this model missed a stricter limit on more films. Lines are unchecked. No compound has a firm check. The indices count a conventional cell whose a, b and c are 3.89, 3.89 and 9.32 Å."], "members": [{"member": "(001), with the current along [100]", "r²SCAN": 26.5, "PBEsol": 24.5, "RPBE": 28.1}, {"member": "(001), with the current at right angles to [100]", "r²SCAN": 26.5, "PBEsol": 24.5, "RPBE": 28.1}, {"member": "(100), with the current along [010]", "r²SCAN": 23.8, "PBEsol": 21.8, "RPBE": 25.0}, {"member": "(100), with the current at right angles to [010]", "r²SCAN": 13.3, "PBEsol": 11.8, "RPBE": 14.0}, {"member": "(110), with the current along [1-11]", "r²SCAN": 16.7, "PBEsol": 15.2, "RPBE": 17.7}, {"member": "(110), with the current at right angles to [1-11]", "r²SCAN": 21.8, "PBEsol": 20.0, "RPBE": 23.3}, {"member": "(101), with the current along [010]", "r²SCAN": 25.1, "PBEsol": 23.3, "RPBE": 26.4}, {"member": "(101), with the current at right angles to [010]", "r²SCAN": 15.2, "PBEsol": 13.6, "RPBE": 16.0}, {"member": "(111), with the current along [1-10]", "r²SCAN": 24.7, "PBEsol": 22.7, "RPBE": 26.4}, {"member": "(111), with the current at right angles to [1-10]", "r²SCAN": 14.2, "PBEsol": 12.7, "RPBE": 15.0}], "agreement": {"margin": 0.2, "all methods": {"on_each_member's_sign": {"agree": 10, "disagree": 0}, "on_each_pair's_order": {"agree": 43, "disagree": 0, "too_close_to_tell": 2}}, "PBEsol against r²SCAN": {"on_each_member's_sign": {"agree": 10, "disagree": 0}, "on_each_pair's_order": {"agree": 44, "disagree": 0, "too_close_to_tell": 1}, "mean_difference": -1.77, "mean_absolute_difference_as_percent_of_the_mean_size": 8.5, "mean_absolute_difference_in_changes_between_members_as_percent_of_their_mean_size": 4.2}, "RPBE against r²SCAN": {"on_each_member's_sign": {"agree": 10, "disagree": 0}, "on_each_pair's_order": {"agree": 43, "disagree": 0, "too_close_to_tell": 2}, "mean_difference": 1.22, "mean_absolute_difference_as_percent_of_the_mean_size": 5.9, "mean_absolute_difference_in_changes_between_members_as_percent_of_their_mean_size": 7.2}}}]}